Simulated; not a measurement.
{"formula": "TlHCO2", "space_group": "Pnna", "property": "point defect", "of": {"defect": "O vacancy"}, "method": {"name": "r²SCAN supercell at one k-point, searched from several starting structures in PBEsol, corrected for its size, and set against HSE06's band edges", "program": "VASP 6.6.1, with our DFT code for the band edges and the permittivity, and pydefect 0.10.1 for the correction", "known_error": "Seven anion vacancies' levels were 0.6 eV from measured ones on average; formation energies were 0.5 eV off for Schottky and Frenkel pairs, nearly all in halides, and a like calculation of neutral oxygen vacancies was 0.8 eV off."}, "notes": ["Charges from +2 to −2 were calculated, in a supercell of 80 atoms whose images lie 11.6 Å apart. There, at one mean-value k-point, away from Γ, VASP relaxed twelve defect structures with PBEsol, and then, with r²SCAN, the best at each charge that the defect held. A relaxation stops, often at its first step in the second functional, once it is predicted to gain under 4 meV more in the first or 8 meV in the second, and that gain is counted. One that runs out of steps may have up to 50 meV left. The size correction (after Kumagai and Oba) uses a static permittivity of 7 to 23 by axis. Of two sites it is on the one that is lowest at a charge of +2, by 0.01 eV in PBEsol. Its other charges were started only there, and on another site its levels may differ.", "The remaining notes are on the crystal's structure and ground state.", "The gap in r²SCAN is typically 20 to 30% too narrow, by our tests.", "With spin–orbit coupling a gap in r²SCAN is usually too narrow, so it needn't be nearer the real one than the gap without."], "caution": "Some of these results are doubtful; see the notes after them.", "values": {"host_band_gap_eV": 4.41, "stable_charges": [2, 0, -1, -2], "transition_levels": [{"charges": "+2/0", "above_valence_band_eV": 1.92, "below_conduction_band_eV": 2.49}, {"charges": "0/-1", "above_valence_band_eV": 3.42, "below_conduction_band_eV": 0.99}, {"charges": "-1/-2", "above_valence_band_eV": 3.88, "below_conduction_band_eV": 0.53}], "formation_energy_with_fermi_level_at_valence_band_top_eV": {"+2": -1.16, "+1": 0.88, "0": 2.68, "-1": 6.1, "-2": 9.98}, "formation_energy_with_fermi_level_in_mid_gap_eV": 2.68, "growth_for_these_energies": {"chemical_potentials_from_elements_at_0_K_eV": {"O": -2.2}, "in_equilibrium_with": ["the phases into which the crystal would decompose, in its place", "elemental C", "solid H₂O from the Materials Project", "solid Tl₂CO₃ from the Materials Project", "solid TlHCO₃ (structure by analogy)"]}, "unpaired_electrons": {"+2": 0, "0": 0, "-1": 1, "-2": 0}, "capture_of_a_carrier": {"charge_before": 2, "captures": "electron", "zero_phonon_line_eV": 2.37, "relaxation_energy_eV": 1.36, "mean_phonon_energy_meV": null, "huang_rhys_factor": null, "classical_barrier_to_nonradiative_capture_eV": null, "emission_peak_if_radiative_eV": 1.01, "emission_width_at_300_K_eV": 0.8}}, "structure": {"cell": {"a": 6.759, "b": 7.926, "c": 5.814}, "sites": [["Tl", "4c", 0.25, 0, 0.2364], ["H", "4d", 0.6659, 0.25, 0.25], ["C", "4d", 0.8296, 0.25, 0.25], ["O", "8e", 0.0842, 0.6702, 0.592]], "relaxed_in": "r²SCAN", "starting_structure": "a calculated one from the Materials Project"}, "ground_state": {"method": "r²SCAN", "program": "our DFT code", "energy_above_hull_meV_per_atom": 106, "magnetic_order": "none"}, "notes_on_the_results": {"notes": ["Aligned by the mean electrostatic potential, HSE06's valence-band top lies 0.42 eV below r²SCAN's, and its conduction-band bottom 0.26 eV above r²SCAN's, whose gap is 3.72 eV with the supercell's settings. These values leave out spin–orbit coupling, which narrows the ground state's gap by 0.26 eV. Unless it is said below, a deep level stays put while those edges move, so its depth changes by that edge's shift.", "The level (+2/0) takes more than one electron at once (negative U), and there the charge +1 lies 0.12 eV higher.", "At a charge of +2, one H atom nearby moves 2.0 Å, and then has 1 O at 0.99 Å. At a charge of 0, its nearest C (at first 1.26 Å away) moves about 0.15 Å inwards. At a charge of −1, with one unpaired electron and 72% of the atoms' spin on one C and one O, its nearest C (at first 1.26 Å away) moves about 0.4 Å inwards. At a charge of −2, one Tl atom nearby moves 1.0 Å towards the site, and then has 1 C at 2.57 Å, 2 O at 2.65 to 2.80 Å, 2 H at 3.22 to 3.24 Å and 1 Tl at 3.35 Å, while 2 other Tl atoms move 0.6 to 0.7 Å towards the site.", "By these energies the crystal can't form from H₂ and O₂ at 1000 K and 1 bar (−0.71 eV for H and −1.10 eV for O), so, of the growths that its competing phases allow, the one that needs the least of those gases is taken, whether or not it is the best. These energies put the crystal 106 meV per atom above its competing phases of other formulas, so it is taken as level with them, which narrows the chemical potentials' range or fixes them.", "At a charge of +2 the defect can capture an electron from the conduction-band bottom, which frees 2.37 eV. The atoms then rearrange, by 14.1 amu^½ Å in mass-weighted distance, and give 1.36 eV to phonons, so the emission peaks at 1.01 eV. Of that relaxation, 0.39 eV is the correction for the cell's size, mostly for the ions' polarisation beyond it. The motion and its forces are only those within the cell. An atom moves by 1.5 Å or more, so that distance is too long if a like site lies nearer. By the forces that set off that motion, the phonons' mean energy is 76 meV, and so the Huang–Rhys factor is 18. That makes the band 0.75 eV wide at half its height in the cold, and 0.80 eV at 300 K. The two states' parabolas cross 0.19 eV up, which is the classical barrier to capture without light. Any error in HSE06's gap passes into these energies. This capture is at the level (+2/+1), 2.04 eV above the valence-band top and 2.37 eV below the conduction-band bottom. That isn't among the levels above, since the state at a charge of +1 misses being stable by 0.12 eV where it comes nearest. In that state, with one unpaired electron and 76% of the atoms' spin on one C and one O, its nearest C (at first 1.26 Å away) moves about 0.15 Å outwards. One pair of parabolas doesn't describe so long a move, so the phonons' energy, the Huang–Rhys factor and the barrier can't be trusted. The electron is taken from its band's edge, though by this method it first traps itself in this crystal, by 0.49 eV, which would lower the zero-phonon line by as much. In our tests in GaN, this method's emission peaks were 0.15 to 0.9 eV too low.", "With the Fermi level less than 0.58 eV above the valence-band top its energy is below zero, so it would form until it had pushed the Fermi level back. No growth is in equilibrium with so unstable a crystal. Its own atoms' chemical potentials are on average 0.11 eV higher than those that are used, and one element's may be many times that, which would shift the formation energies, but not the levels.", "By this method, the last electron at a charge of −2 is bound hardly more deeply, if at all, than one that traps itself in the perfect crystal, which gains 0.49 eV with its self-interaction avoided. So it may belong or pass to the host, and that charge may not be stable. Only the nearest neighbours are listed, so longer bonds may be left out. In such a compound of Tl, HSE06's gap may be too wide as well as too narrow, and the levels' depths err with it. The edges' error also passes into the formation energies of charged states, and of those with a shallow or localised carrier.", "The remaining notes are on the crystal's structure and ground state.", "The crystal's relaxation began in space group Pna2_1 with 20 atoms in the primitive cell, and ended within 0.03 Å of the higher symmetry of space group Pnna."]}, "run_times": {"this_property": ["Our DFT code, r²SCAN single point, 2 runs (20 atoms): 9 s (36 k-points) and 17 s (120 k-points) on 4 vCPUs (AMD EPYC).", "Our DFT code, HSE06 single point (20 atoms, 24 k-points): 33 s on 16 vCPUs (AMD EPYC).", "Our DFT code, r²SCAN single point with band energies (20 atoms, 64 k-points, bands at 4 k-points): 13 s on 4 vCPUs (AMD EPYC).", "Our DFT code, r²SCAN DFPT Γ-point phonons, permittivity and Born charges with their ground state (20 atoms, 36 k-points, further k-points of its own for the field's response): 43 s on 16 vCPUs (AMD EPYC).", "pydefect, finite-size charge corrections, 15 runs: 2 s each on 4 vCPUs, summing to 30 s.", "Its runs, timed or not, include those on the perfect crystal, and any on an element, but not those behind its hull of competing phases."]}}